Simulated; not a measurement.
{"formula": "BiAsN", "space_group": "Cm", "property": "band gap", "method": {"name": "HSE06, without phonons or spin–orbit coupling, but for the values that name the coupling", "program": "dft", "known_error": "In our tests on 27 semiconductors to which it gave under 1 eV, HSE06 missed the measured gap by 0.2 eV on average."}, "notes": ["HSE06's band edges were sought on its k-mesh, at points where the ground state's bands lie at or near their edges, and where its own levels pointed to a narrower gap. So a place that symmetry doesn't fix is usually taken from those bands, and is only rough.", "The change that spin–orbit coupling makes to the gap is from HSE06 made self-consistent with it.", "In our tests on 16 gaps under 4 eV, HSE06 with the coupling was 0.2 eV narrower than measured on average, and it can be 1 eV narrower in an ionic crystal.", "Coordinates of k are in the reciprocal axes of the conventional cell.", "The remaining notes are on the crystal's structure and ground state.", "The ground state's two gaps alone don't show whether spin–orbit coupling has inverted the bands."], "caution": "Some of these results are doubtful; see the notes after them.", "structure": {"cell": {"a": 6.876, "b": 3.976, "c": 13.144, "beta": 103.86}, "sites": [["Bi", "2a", 0, 0, 0], ["Bi", "2a", 0.1296, 0, 0.5558], ["As", "2a", 0.2786, 0, 0.8801], ["As", "2a", 0.5181, 0, 0.676], ["N", "2a", 0.4049, 0, 0.3014], ["N", "2a", 0.5116, 0, 0.2515]], "relaxed_in": "r²SCAN+rVV10", "starting_structure": "a calculated one from the Alexandria database"}, "values": {"band_gap_eV": 0.61, "gap_type": "indirect", "valence_top_at": "near k = (0.18, 0.06, −0.15)", "conduction_bottom_at": "near k = (0.69, 0, −0.45)", "least_direct_gap_eV": 1.09, "least_direct_gap_at": "Γ", "band_gap_with_spin_orbit_eV": 0.5, "least_direct_gap_with_spin_orbit_eV": 0.64}, "ground_state": {"method": "r²SCAN+rVV10", "program": "dft", "energy_above_hull_meV_per_atom": 101, "band_gap_eV": 0.4, "band_gap_with_spin_orbit_eV": 0.33, "magnetic_order": "none"}, "notes_on_the_results": {"notes": ["In so narrow a gap the coupling may have inverted the bands, which this calculation doesn't check.", "The remaining notes are on the crystal's structure and ground state.", "The crystal's relaxation moved far from the starting structure."]}, "run_times": {"this_property": ["HSE06 single point with band energies, 2 runs (6 atoms): 19 s (60 k-points, bands at 8 k-points) and 22 s (98 k-points, bands at 9 k-points) on 16 vCPUs (AMD EPYC).", "HSE06+SOC single point with band energies (6 atoms, 60 k-points, bands at 4 k-points): 2.1 min on 16 vCPUs (AMD EPYC).", "Together these used 45 vCPU-minutes."]}}